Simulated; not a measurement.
{"formula": "FeS2", "space_group": "Pa-3", "property": "relaxed structure and ground state", "method": {"name": "PBE+D3", "program": "dft", "in_general": "The crystal is relaxed with density functional theory in a plane-wave PAW code, using PBE+D3, with spin. That is PBE, a GGA functional, with the D3(BJ) correction for dispersion forces. DFT starts from a learned potential's guess (PET-MAD or PET-OMat) where that lies near the starting structure, and from the starting structure too where the guess goes far. A few collinear magnetic orders are tried wherever a moment survives, and the relaxation keeps the starting symmetry unless such an order lowers it. All this is at 0 K, for perfectly ordered crystals, without zero-point energy, spin–orbit coupling or a Hubbard U."}, "structure": {"cell": {"a": 5.347}, "sites": [["Fe", "4a", 0, 0, 0], ["S", "8c", 0.3824, 0.3824, 0.3824]], "relaxed_in": "PBE+D3", "starting_structure": "a measured one from the Crystallography Open Database", "before_relaxation": {"space_group": "Pa-3", "cell": {"a": 5.418}, "sites": [["Fe", "4a", 0, 0, 0], ["S", "8c", 0.3848, 0.3848, 0.3848]]}}, "values": {"volume_Å3_per_atom": 12.74, "density_g_per_cm3": 5.21, "formation_energy_eV_per_atom": -0.691, "band_gap_eV": 0.35, "least_direct_gap_eV": 0.42, "magnetic_order": "none"}, "measured": ["Measured at 295 K: a = 5.418 Å (Zuñiga-Puelles et al., Dalton Transactions, 2019; COD 7700358). The relaxed volume is 3.9% smaller. In the measured cell, the relaxed fractional coordinates put every atom within 0.03 Å of its measured place."], "notes_on_the_results": {"notes": ["Relaxed FeS₂: space group Pa-3, 12 atoms in the primitive cell, 12.74 Å³ per atom, 5.21 g/cm³", "Neighbours: Fe has 6 S at 2.23 Å [FeS₆ octahedron, angles 85 to 95°]. S has 1 S at 2.18 Å and 3 Fe at 2.23 Å. The shortest Fe–Fe distance is 3.78 Å.", "Formation energy: −0.691 eV per atom, from ferromagnetic bcc Fe (space group Im-3m) and orthorhombic S₈ (space group Fddd).", "Magnetism: no moments. No lower state came from starting with parallel or opposed spins.", "Band gap (PBE+D3): 0.35 eV, indirect, from a point near k = (0.43, 0, 0) to Γ. The least direct gap is 0.42 eV, at Γ. Here k is in the reciprocal axes of the conventional cell."]}, "run_times": {"this_calculation": ["PBE+D3 single point, 8 runs (12 atoms): from 3 s (250 k-points) to 44 s (256 k-points, spin-polarised, light settings) on 4 vCPUs (Intel Xeon), summing to 2.6 min.", "PBE+D3 single point, 4 runs (spin-polarised, light settings): from 13 s (24 atoms, 5×5×5 k-mesh) to 1.9 min (24 atoms, 128 k-points) on 16 vCPUs, summing to 3.5 min.", "PBE+D3 relaxation (12 atoms, 128 k-points, 4 steps): 12 s on 4 vCPUs (Intel Xeon).", "PBE+D3 single point with band energies, 2 runs (12 atoms, 128 k-points): 13 s (bands at 28 k-points) and 18 s (bands at 59 k-points) on 4 vCPUs (Intel Xeon).", "s-dftd3, D3 dispersion energies at several volumes (12 atoms): 1 s on 4 vCPUs (AMD EPYC).", "Together these used 69 vCPU-minutes."]}}